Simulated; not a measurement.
{"formula": "PtC4O2N2H10Cl2", "space_group": "P-1", "property": "Bader charges", "method": {"name": "r²SCAN+rVV10, with Bader's analysis of the density", "program": "our DFT code", "known_error": "In our tests on over 100 crystals, our DFT code's and VASP's mean charges of an element differed by 0.01 e in the median, and by about 0.3 e at most, in perchlorates, where our DFT code's match a calculation with all the electrons."}, "notes": ["Sites are numbered by element in the order of the structure's list, and are given only where an element's atoms differ by 0.05 e or more.", "A Bader charge is not an oxidation state: in a salt it's usually smaller, and in an alloy it also counts how the atoms share the space.", "Our own script averages the atoms' charges, and gives any maximum of the density on a bond between two like atoms of a non-metal or metalloid to those atoms.", "The values leave out spin–orbit coupling.", "The remaining notes are on the crystal's structure and ground state.", "In a crystal of molecules, the gap in r²SCAN+rVV10 was typically 35 to 45% narrower than by G₀W₀ in our tests.", "With spin–orbit coupling a gap in r²SCAN+rVV10 is usually too narrow, so it needn't be nearer the real one than the gap without."], "caution": "The crystal's structure or ground state is in some doubt; see the notes after the results.", "values": {"mean_charges_e": {"N": -0.68, "H": 0.19, "Pt": 0.74, "C": 0.31, "O": -0.75, "Cl": -0.52}, "charges_of_unlike_sites_e": {"H1": 0.08, "H2": 0.14, "H3": 0.05, "H4": 0.06, "H5": 0.61, "C1": 0.65, "C2": -0.02}, "mean_basin_volumes_Å3": {"N": 10.1, "H": 5.3, "Pt": 20.0, "C": 9.3, "O": 14.5, "Cl": 29.0}}, "structure": {"cell": {"a": 3.906, "b": 6.787, "c": 8.593, "alpha": 76.7, "beta": 83.72, "gamma": 79.06}, "sites": [["N", "2i", 0.171, 0.8996, 0.8005], ["H", "2i", 0.0648, 0.7938, 0.5101], ["H", "2i", 0.0604, 0.3473, 0.1482], ["H", "2i", 0.1642, 0.5313, 0.6098], ["H", "2i", 0.4872, 0.6941, 0.5738], ["H", "2i", 0.4401, 0.1128, 0.7399], ["Pt", "1a", 0, 0, 0], ["C", "2i", 0.0987, 0.742, 0.7614], ["C", "2i", 0.2113, 0.6855, 0.6052], ["O", "2i", 0.3666, 0.0169, 0.6845], ["Cl", "2i", 0.3039, 0.706, 0.1523]], "relaxed_in": "r²SCAN+rVV10", "starting_structure": "a measured one from the Crystallography Open Database"}, "ground_state": {"method": "r²SCAN+rVV10", "program": "our DFT code", "energy_above_hull_meV_per_atom": 352, "magnetic_order": "none"}, "notes_on_the_results": {"notes": ["The remaining notes are on the crystal's structure and ground state.", "Its volume ends 5% smaller and its cell's a ends 7% shorter than in the measured structure from which it began. The calculation leaves out thermal and zero-point expansion."]}, "run_times": {"this_property": ["Our DFT code, r²SCAN+rVV10 single point with Bader charges (21 atoms, 192 k-points): 12 s on 16 vCPUs (AMD EPYC)."]}}